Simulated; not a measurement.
{"formula": "Li5MnCl8", "space_group": "Cmmm", "property": "effective masses", "method": {"name": "r²SCAN+U without spin–orbit coupling or phonons, as the bare bands' conductivity masses, averaged over each edge's carriers at 300 K", "program": "The DFT code and BoltzTraP2 26.3.1"}, "notes": ["A carrier's mass is the harmonic mean over directions.", "The distance to the next band is the least at one k-point, among the states within 0.1 eV of the edge.", "The moments are held in their order, which a real crystal may have lost at 300 K. Another order, even of nearly the same energy, can halve or double a heavy mass.", "Values are capped at 50 mₑ. A heavier mass is only rough, and the interpolation's noise can make it far too light.", "These masses can depend strongly on the U, and with the same U two codes differed by a quarter in one of our tests. Real carriers in such a crystal may hop as small polarons, which are left out.", "The remaining notes are on the crystal's structure and ground state.", "In our tests on five chlorides and bromides, the gap in r²SCAN with a U was up to 1.5 eV too narrow.", "r²SCAN+U can choose the wrong magnetic order, or give one to a crystal that really has none."], "caution": "Some of these results are doubtful; see the notes after them.", "values": {"electron_mass_mₑ": 5.5, "electron_masses_by_direction_mₑ": {"along a": 1.9, "along c": "over 50", "along b": "over 50"}, "electron_density_of_states_mass_mₑ": 9.0, "effective_density_of_conduction_states_at_300_K_per_cm3": 6.8e+20, "distance_to_the_next_conduction_band_of_its_spin_eV": 2.57, "hole_mass_mₑ": 28, "hole_masses_by_direction_mₑ": {"along a": 11, "along b": "over 50", "along c": "over 50"}, "hole_density_of_states_mass_mₑ": 14, "effective_density_of_valence_states_at_300_K_per_cm3": 1.3e+21, "distance_to_the_next_valence_band_of_its_spin_eV": 0.49}, "structure": {"cell": {"a": 7.12, "b": 10.662, "c": 7.11}, "sites": [["Li", "2a", 0, 0, 0], ["Li", "8m", 0.25, 0.25, 0.2429], ["Mn", "2d", 0, 0, 0.5], ["Cl", "4i", 0, 0.243, 0], ["Cl", "4j", 0, 0.242, 0.5], ["Cl", "8o", 0.231, 0, 0.2685]], "relaxed_in": "r²SCAN+U (U = 1.7 eV on Mn)", "starting_structure": "a calculated one, made by putting other elements into a structure from the Materials Project or the Crystallography Open Database and relaxing it with the learned potential PET-OMat"}, "ground_state": {"method": "r²SCAN+U", "program": "dft", "energy_above_hull_meV_per_atom": 4, "magnetic_order": "antiferromagnetic"}, "notes_on_the_results": {"notes": ["Electrons: 1.85 mₑ along a, 300 along c and 560 along b, with a harmonic mean of 5.51. Their density-of-states mass, with all bands and valleys, is 9.02 mₑ. At the edge's own wavevector, the next band of its spin lies 2.72 eV higher. Among the states within 0.1 eV of the edge, that vertical distance falls to about 2.57 eV.", "Holes: 11.0 mₑ along a, 100 along b and 210 along c, with a harmonic mean of 28.5. Their density-of-states mass, with all bands and valleys, is 14.1 mₑ. At the edge's own wavevector, the next band of its spin lies 0.80 eV lower. Among the states within 0.1 eV of the edge, that vertical distance falls to about 0.49 eV.", "The gap of these bands, 0.86 eV, is well under HSE06's, 1.97, but HSE06 can overstate the gaps of such compounds, so either may be the nearer.", "The magnetic cell is twice as large as the crystal's primitive cell. That folds the bands, so the next band can be the same one, brought from another wavevector."], "on_the_method": {"known_error": "We have no test on magnets or on bands as narrow as its electrons' and holes', whose masses depend strongly on the functional and the U, and whose real carriers often hop as small polarons."}}, "run_times": {"this_property": ["r²SCAN+U single point with band energies, 4 runs (28 atoms, 96 k-points, spin-polarised): from 15 s (bands at 24 k-points) to 2.3 min (bands at 320 k-points) on 16 vCPUs, summing to 3.9 min.", "BoltzTraP2, band interpolation and Boltzmann transport (28 atoms, 4 bands, 119 irreducible k-points): 2 s on 4 vCPUs (AMD EPYC).", "Together these used 62 vCPU-minutes."]}}